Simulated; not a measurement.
{"formula": "YbAs", "space_group": "Fm-3m", "property": "the elastic constants, and the bulk, shear and Young's moduli", "method": {"name": "small strains, starting from the crystal as relaxed in BEEF-vdW", "program": "VASP 6.6.1", "run_in": "BEEF-vdW", "as_run": ["VASP strained the relaxed crystal, in BEEF-vdW."], "in_general": "The cell is strained slightly along each independent direction, its atoms are relaxed, and the elastic constants are read from the stresses, in the ground state's own method and magnetic order. The moduli are Hill's means for a dense polycrystal at 0 K. They say how a perfect crystal gives at first, and nothing of when it yields or breaks. Our DFT code, VASP or ABINIT gives the forces and stresses, and our own scripts fit the constants to them. Outside our DFT code they also relax the atoms, and they correct VASP's stress for its cutoff."}, "notes": ["VASP strained the relaxed crystal, in BEEF-vdW."], "caution": "Some of these results are doubtful; see the notes after them.", "values": {"bulk_modulus_in_GPa": 52, "shear_modulus_in_GPa": 26, "Young's_modulus_in_GPa": 66}, "structure": {"cell": {"a": 5.877}, "sites": [["Yb", "4a", 0, 0, 0], ["As", "4b", 0.5, 0.5, 0.5]], "relaxed_in": "BEEF-vdW", "starting_structure": "a measured one from the Crystallography Open Database"}, "notes_on_the_results": {"notes": ["Elastic constants in GPa (atoms relaxed under strains of about 2%): C₁₁ = 128, C₁₂ = 13.6, C₄₄ = 14.1.", "A polycrystal, by Hill's mean: bulk modulus 51.6 GPa, shear modulus 25.7 GPa, Young's modulus 66.1 GPa, Poisson's ratio 0.29. The crystal is so anisotropic that the mean is only a rough guide, since Reuss's and Voigt's bounds put the shear modulus between 20.2 and 31.3 GPa."]}, "run_times": {"this_calculation": ["The learned potential PET-OMat, finite-difference Hessian to precondition DFT's relaxation, 2 runs (2 atoms): 1 s each on 4 vCPUs (Intel Xeon).", "VASP, BEEF-vdW relaxation in a fixed cell for the elastic constants, 2 runs (2 atoms, 20×20×20 k-mesh, 1 step): 3.8 to 5.8 min each on 16 vCPUs.", "Together these used 2.5 vCPU-hours."]}}